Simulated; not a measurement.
{"formula": "ScZrTi2As2", "space_group": "I4mm", "property": "orbital make-up of the electronic states", "method": {"name": "r²SCAN, with Löwdin's projections of the states", "program": "our DFT code", "known_error": "In our tests on 61 crystals, our DFT code and VASP agreed within 0.05 eV on a centre and 1 point on a share nine times in ten, but another choice of orbitals often changes a share by 10 to 60% of itself, and typically moves a centre by 0.1 eV, or by 0.3 for an early metal's d and 0.7 for a metal's p."}, "notes": ["Our DFT code projects the states on free atoms' orbitals, made orthogonal by Löwdin's method, and our own script averages over energy, so counts and shares are approximate.", "A shell's centre is the mean energy of the middle 80% of its filled states, over all its element's atoms, and its marks are the means around their 10% and 90% points. Its count includes its share of the bonds, so a formally empty shell has one too.", "Energies are from the Fermi level, and states are counted down to −17 eV. A shell may have gaps between its marks, so its centre is a mean and needn't be a level. Weight in a distant band can pull a mark far out, and the centre too.", "Densities of states are of both spins, and are converged to about 5%, except beside narrow peaks and in dips. Those at the Fermi level are averaged over about 0.1 eV, so beside a steep edge they take in its tail.", "The rest of the states lies in shells that aren't named, such as most elements' outer s, or in no orbital, as between the atoms. Most metals' empty p shells aren't projected on, so their neighbours' counts and shares take in part of that weight.", "The d shell of Sc is wide enough to take in part of the neighbours' states, so its weight in the filled states and at the Fermi level can be too high."], "caution": "The crystal's structure or ground state is in some doubt; see the notes after the results.", "structure": {"cell": {"a": 3.799, "c": 14.786}, "sites": [["Sc", "2a", 0, 0, 0], ["Zr", "2a", 0, 0, 0.3566], ["Ti", "4b", 0, 0.5, 0.1793], ["As", "2a", 0, 0, 0.5476], ["As", "2a", 0, 0, 0.8103]], "relaxed_in": "r²SCAN", "starting_structure": "a calculated one, made by putting other elements into a structure from the Materials Project or the Crystallography Open Database and relaxing it with the learned potential PET-OMat"}, "values": {"filled_shells": {"Sc 3d": {"electrons_per_atom": 2.0, "centre_eV": -1.94, "lower_mark_eV": -6.4, "upper_mark_eV": -0.4}, "Zr 4d": {"electrons_per_atom": 3.3, "centre_eV": -2.14, "lower_mark_eV": -6.5, "upper_mark_eV": -0.4}, "Ti 3d": {"electrons_per_atom": 3.0, "centre_eV": -1.63, "lower_mark_eV": -4.5, "upper_mark_eV": -0.4}, "As 4s": {"electrons_per_atom": 1.5, "centre_eV": -11.92, "lower_mark_eV": -12.5, "upper_mark_eV": -10.5}, "As 4p": {"electrons_per_atom": 3.9, "centre_eV": -4.04, "lower_mark_eV": -5.5, "upper_mark_eV": -2.6}}, "states_at_the_fermi_level_per_eV_per_atom": 0.38, "mean_states_per_eV_per_atom_in_ranges_from_the_fermi_level": {"−1.5 to 0 eV": 0.79, "−0.3 to 0 eV": 0.39, "0 to 0.3 eV": 0.56, "0 to 1.5 eV": 0.62}, "shares_at_the_fermi_level_percent": {"Ti 3d": 49, "Zr 4d": 28, "Sc 3d": 15, "As 4p": 3, "the rest": 5}, "states_at_the_fermi_level_per_eV_per_atom_of_its_element": {"Sc 3d": 0.34, "Zr 4d": 0.63, "Ti 3d": 0.56, "As 4s": 0.003, "As 4p": 0.039}}, "ground_state": {"method": "r²SCAN", "program": "our DFT code", "energy_above_hull_meV_per_atom": 0, "magnetic_order": "antiferromagnetic"}, "notes_on_the_results": {"notes": ["Within 1.5 eV of the Fermi level the density of states, per eV and atom and averaged over about 0.1 eV, is highest (1.27) at −0.65 eV. It stays above half of that from −1.18 to −0.38 eV. Within 1.5 eV of the Fermi level it is lowest (0.38) at the Fermi level.", "The remaining notes are on the crystal's structure and ground state.", "Only some starts reach its moments, and DFT often gives such a metal moments that the real one lacks, so this one's may not be real.", "In its magnetic order, a distortion shifts atoms by up to 0.03 Å, which is averaged out in the structure that is given."]}, "run_times": {"this_property": ["Our DFT code, r²SCAN single point with density of states (24 atoms, 5×5×5 k-mesh, 9×9×9 k-mesh for the density of states, spin-polarised): 16 min on 16 vCPUs (AMD EPYC)."]}}